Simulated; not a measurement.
{"formula": "LuCmTe3", "space_group": "Cmcm", "property": "band gap", "method": {"name": "HSE06, without phonons or spin–orbit coupling", "program": "dft", "known_error": "We have no test on such magnets, and in our tests on four magnetic dioxides of actinides HSE06 missed the measured gap by 0.3 eV on average."}, "notes": ["Whether the gap is direct is judged in the zone of the magnetic cell, which is twice as large as the crystal's primitive cell and folds its bands.", "HSE06 with spin–orbit coupling isn't set up here for magnets.", "The remaining notes are on the crystal's structure and ground state.", "Nearly all the compounds of Cm from which the hull is built are copies of like elements' compounds, so a missing competing phase is likelier than usual.", "The ground state's band edges weren't searched for again with spin–orbit coupling, so its gap with that may be too wide. The ground state's two gaps alone don't show whether spin–orbit coupling has inverted the bands.", "r²SCAN+rVV10 can choose the wrong magnetic order, or give one to a crystal that really has none."], "caution": "The crystal's structure or ground state is in some doubt; see the notes after the results.", "structure": {"cell": {"a": 4.231, "b": 13.953, "c": 10.622}, "sites": [["Lu", "4a", 0, 0, 0], ["Cm", "4c", 0, 0.2486, 0.25], ["Te", "4c", 0, 0.9112, 0.25], ["Te", "8f", 0, 0.3544, 0.5626]], "relaxed_in": "r²SCAN+rVV10", "starting_structure": "a guess, made by putting other elements into another crystal's structure, with its cell estimated from like compounds, by learned potentials and a fit to DFT's volumes"}, "values": {"band_gap_eV": 0.54, "gap_type": "direct", "least_direct_gap_eV": 0.54, "band_gap_with_spin_orbit_eV": null}, "ground_state": {"method": "r²SCAN+rVV10", "program": "dft", "energy_above_hull_meV_per_atom": 14, "band_gap_eV": 0.28, "band_gap_with_spin_orbit_eV": 0.1, "magnetic_order": "antiferromagnetic", "kind_of_order_is_decided_in_this_method": false}, "notes_on_the_results": {"notes": ["Spin–orbit coupling, which is left out, splits the 5f bands of curium, and may change this gap markedly.", "The remaining notes are on the crystal's structure and ground state.", "The magnetic order is undecided, since the lowest states are too close to rank with confidence.", "The gap depends on the order: in r²SCAN+rVV10 and on the same k-points, another state, with a net moment of 7.0 μB per formula unit, has a gap that is 0.07 eV narrower."]}, "run_times": {"this_property": ["HSE06 single point with band energies, 3 runs (20 atoms, 12 k-points, spin-polarised): from 7.0 min (bands at 2 k-points) to 8.1 min (bands at 4 k-points) on 32 vCPUs (Intel Xeon), summing to 22 min.", "PBEsol+U single point, 2 runs (20 atoms, 6 k-points, spin-polarised): 51 s each on 4 vCPUs (Intel Xeon).", "PBEsol+U search for the lowest filling of the orbitals (20 atoms, 6 k-points, spin-polarised, light settings): 32 s on 4 vCPUs (Intel Xeon).", "Together these used 12 vCPU-hours."]}}